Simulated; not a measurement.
{"title": "The residual resistivity of Rh (fcc) with S on sites of Rh, 2.9 for each 100 of all its sites", "composition, at.%": {"Rh": 97.1, "S": 2.9}, "the perfect crystal": "Rh (fcc), Fm-3m (225)", "series": ["The residual resistivity of Rh (fcc) with S on sites of Rh", "The residual resistivity of Rh (fcc) with defects, about 3 for each 100 of all the crystal's sites", "The residual resistivity of metals with S on sites of the host, about 3 for each 100 of all the crystal's sites"], "method": "The Kubo–Greenwood formula, summed by our own script on the levels and velocities of plane-wave PAW DFT in VASP 6.6.1, in r²SCAN, PBEsol and LDA, all on structures that PBEsol relaxed at 400 eV on 2×2×2 k-points. Each method has one self-consistent run on each cell, on 8 other inequivalent k-points, at 400 eV, with a Gaussian smearing of 0.1 eV and the PBE PAW datasets S and Rh. The runs have no spin, and no moments were tried. A periodic cell conducts perfectly by itself, so each one's conductivity, as a mean over directions, was summed with an added scattering rate η of 0.1 to 0.5 eV (a Lorentzian's half width), and fitted to 1/(ρ + aη) + cη. The result is the cells' mean ρ, and the extrapolation is our own. The atoms are at rest, so it leaves out phonons, as well as grain boundaries, surfaces, spin–orbit coupling and localisation beyond the cell.", "structures found by": "Three supercells of different shapes each had 208 Rh sites. In each, 6 random Rh atoms were replaced by S. Each cell was shaken and relaxed on the learned potential PET-MAD, and PBEsol then relaxed its atoms and its cell. The disorder is frozen in, and wasn't annealed. We didn't calculate whether the crystal would hold so much, or would hold it in this form, so a real film may instead have other defects, clusters or a second phase.", "our tests": "We compared about 680 of our results with about 3 defects for each 100 sites, in PBEsol, with the dilute limit by another method and program, which they needn't match exactly. In hosts with ample carriers, about 530 defects with no spin gave a median of 0.99 times that limit, with four fifths between 0.78 and 1.22 times, and all between 0.3 and 2.5. Another 70 weak scatterers, whose limit is under 5 µΩ·cm, gave 0.8 to 2.3 times, and 34 that were run with spin 0.2 to 1.9. In semimetals and other hosts with few carriers, 46 gave 0.1 to 3.3 times. That leaves out the cases that we call unresolved and ten whose guests lay in another place, and no larger amount was compared. The functionals share these errors, so their spread is no bound on them.", "lab check": "This method narrowly passed its lab check on crystals. r²SCAN (or PBEsol, for three with moments) was off by a factor of 1.32 on average, where our limit for passing is 1.35, against the measured residual resistivities of 21 crystals with 2 to 26% of vacancies or solutes. It gave 0.6 to 1.3 times the measured value, but 3.5 times for one nitride whose perfect crystal is unstable. It put in the right order all ten pairs that differ only in amount, and whose measured values differ by over 20%. None had interstitials or exchanged atoms, and none was of NiAl, TiN, Ru, Mo, Rh or Ir.", "doubts": ["Some of these results are doubtful; see the notes after them."], "results": {"r²SCAN": {"the residual resistivity, in µΩ·cm": 12.2, "the same from each cell alone, µΩ·cm": [11.4, 12.1, 13.2], "the same from η of 0.2 to 0.6 eV, µΩ·cm": 12.8, "the same for the perfect crystal, which should give zero, µΩ·cm": 0.3, "states at the Fermi level, per eV and atom": 1.2, "the perfect crystal's states there": 1.1}, "PBEsol": {"the residual resistivity, in µΩ·cm": 12.4, "the same from each cell alone, µΩ·cm": [11.5, 12.3, 13.3], "the same from η of 0.2 to 0.6 eV, µΩ·cm": 13.0, "the same for the perfect crystal, which should give zero, µΩ·cm": 0.3, "states at the Fermi level, per eV and atom": 1.2, "the perfect crystal's states there": 1.2}, "LDA": {"the residual resistivity, in µΩ·cm": 12.3, "the same from each cell alone, µΩ·cm": [11.4, 12.3, 13.2], "the same from η of 0.2 to 0.6 eV, µΩ·cm": 13.0, "the same for the perfect crystal, which should give zero, µΩ·cm": 0.3, "states at the Fermi level, per eV and atom": 1.2, "the perfect crystal's states there": 1.2}}, "the methods' range, as % of their mean": 2, "the resistivity over the number of defects for each 100 of all the sites, µΩ·cm": {"r²SCAN": 4.2, "PBEsol": 4.3, "LDA": 4.3}, "each element's rough share of the states at the Fermi level within the atoms' spheres, in r²SCAN, %": {"Rh": 100, "S": 0}, "the relaxed cells, in PBEsol": {"density, g/cm³": 12.4, "the perfect crystal's density, g/cm³": 12.7, "swelling over the perfect crystal with as many sites, % by volume (unsure by 0.5 points or more)": 0.4, "the largest principal strain of any cell against the perfect crystal, at equal volumes, % (unsure by up to 2 points)": 0.1, "rms move of the atoms from their sites, Å": 0.1, "shortest and typical distance from an atom of the first element to the nearest of the second, Å": {"S–S": [3.16, 3.95], "S–Rh": [2.25, 2.3], "Rh–Rh": [2.6, 2.65]}}, "the first cell": {"vectors, Å": [[3.793, -9.452, 9.448], [3.779, -7.566, -11.337], [13.223, 5.659, 0.01]], "atoms, Å": [["S", 15.13, -0.53, -3.84], ["S", 7.04, 1.49, -1.86], ["S", 3.85, -2.42, -1.91], ["S", 10.97, 1.91, 1.47], ["S", 3.27, 0.11, -0.05], ["S", 4.23, -2.12, 1.98], ["Rh", 17.02, -3.78, -9.41], ["Rh", 17.02, -5.69, -7.54], ["Rh", 17.01, -7.57, -5.66], ["Rh", 15.14, -11.34, -3.78], ["Rh", 17.02, -9.45, -3.76], ["Rh", 18.91, -7.57, -3.76], ["Rh", 15.14, -13.19, -1.88], ["Rh", 17.02, -11.35, -1.87], ["Rh", 18.9, -9.45, -1.87], ["Rh", 11.34, -5.67, -9.44], ["Rh", 13.24, -3.8, -9.43], ["Rh", 15.12, -1.9, -9.42], ["Rh", 9.47, -9.45, -7.53], ["Rh", 11.36, -7.56, -7.55], ["Rh", 13.24, -5.68, -7.53], ["Rh", 15.14, -3.81, -7.56], ["Rh", 9.46, -11.34, -5.67], ["Rh", 11.37, -9.45, -5.65], ["Rh", 13.23, -7.57, -5.67], ["Rh", 15.13, -5.68, -5.67], ["Rh", 17.02, -3.8, -5.66], ["Rh", 9.45, -13.22, -3.78], ["Rh", 11.35, -11.34, -3.77], ["Rh", 13.24, -9.46, -3.77], ["Rh", 15.13, -7.57, -3.77], ["Rh", 17.01, -5.68, -3.77], ["Rh", 9.44, -15.08, -1.88], ["Rh", 11.36, -13.22, -1.88], ["Rh", 13.24, -11.34, -1.88], ["Rh", 15.13, -9.45, -1.88], ["Rh", 17.01, -7.56, -1.88], ["Rh", 15.12, -11.33, 0.02], ["Rh", 17.02, -9.45, 0.02], ["Rh", 18.9, -7.56, 0.02], ["Rh", 5.65, -7.55, -9.43], ["Rh", 7.56, -5.68, -9.43], ["Rh", 9.45, -3.78, -9.44], ["Rh", 5.66, -9.44, -7.55], ["Rh", 7.56, -7.55, -7.55], ["Rh", 9.46, -5.68, -7.56], ["Rh", 11.34, -3.78, -7.55], ["Rh", 13.23, -1.9, -7.55], ["Rh", 15.11, 0.01, -7.54], ["Rh", 5.69, -11.34, -5.67], ["Rh", 7.56, -9.44, -5.67], ["Rh", 9.46, -7.57, -5.66], ["Rh", 11.34, -5.67, -5.66], ["Rh", 13.23, -3.8, -5.67], ["Rh", 15.12, -1.92, -5.68], ["Rh", 7.57, -11.34, -3.79], ["Rh", 9.46, -9.46, -3.78], ["Rh", 11.35, -7.57, -3.77], ["Rh", 13.24, -5.67, -3.77], ["Rh", 15.13, -3.81, -3.77], ["Rh", 7.56, -13.21, -1.88], ["Rh", 9.46, -11.34, -1.88], ["Rh", 11.35, -9.45, -1.88], ["Rh", 13.24, -7.56, -1.88], ["Rh", 15.13, -5.67, -1.88], ["Rh", 17.02, -3.8, -1.88], ["Rh", 7.55, -15.1, 0.02], ["Rh", 9.45, -13.22, 0.01], ["Rh", 11.35, -11.34, 0.01], ["Rh", 13.25, -9.45, 0.02], ["Rh", 15.12, -7.56, 0.01], ["Rh", 17.01, -5.68, 0.01], ["Rh", 13.24, -11.35, 1.9], ["Rh", 15.12, -9.46, 1.9], ["Rh", 17.01, -7.56, 1.91], ["Rh", 3.78, -7.56, -7.55], ["Rh", 5.67, -5.67, -7.56], ["Rh", 7.56, -3.78, -7.56], ["Rh", 5.67, -7.56, -5.67], ["Rh", 7.57, -5.67, -5.67], ["Rh", 9.46, -3.79, -5.67], ["Rh", 11.34, -1.9, -5.66], ["Rh", 13.22, 0.02, -5.66], ["Rh", 5.69, -9.46, -3.78], ["Rh", 7.57, -7.56, -3.78], ["Rh", 9.46, -5.68, -3.78], ["Rh", 11.34, -3.8, -3.78], ["Rh", 13.21, -1.9, -3.77], ["Rh", 5.68, -11.33, -1.89], ["Rh", 7.57, -9.45, -1.89], ["Rh", 9.47, -7.57, -1.88], ["Rh", 11.35, -5.68, -1.88], ["Rh", 13.23, -3.79, -1.88], ["Rh", 15.12, -1.89, -1.87], ["Rh", 7.57, -11.33, 0.01], ["Rh", 9.46, -9.45, 0.01], ["Rh", 11.36, -7.57, 0.01], ["Rh", 13.24, -5.67, 0.01], ["Rh", 15.12, -3.79, 0.01], ["Rh", 7.58, -13.22, 1.9], ["Rh", 9.46, -11.34, 1.9], ["Rh", 11.36, -9.45, 1.9], ["Rh", 13.24, -7.56, 1.9], ["Rh", 15.13, -5.67, 1.9], ["Rh", 17.01, -3.78, 1.9], ["Rh", 13.24, -9.45, 3.8], ["Rh", 15.13, -7.56, 3.78], ["Rh", 17.01, -5.67, 3.78], ["Rh", 3.79, -5.65, -5.68], ["Rh", 5.67, -3.78, -5.66], ["Rh", 7.57, -1.91, -5.68], ["Rh", 3.81, -7.56, -3.76], ["Rh", 5.68, -5.66, -3.78], ["Rh", 7.57, -3.8, -3.79], ["Rh", 9.46, -1.9, -3.78], ["Rh", 11.35, 0.0, -3.77], ["Rh", 13.23, 1.9, -3.77], ["Rh", 5.68, -7.56, -1.89], ["Rh", 7.59, -5.7, -1.89], ["Rh", 9.46, -3.79, -1.88], ["Rh", 11.35, -1.92, -1.89], ["Rh", 13.21, 0.01, -1.87], ["Rh", 5.68, -9.45, 0.01], ["Rh", 7.58, -7.57, 0.0], ["Rh", 9.47, -5.68, 0.01], ["Rh", 11.35, -3.78, 0.01], ["Rh", 13.23, -1.89, 0.0], ["Rh", 15.11, 0.0, 0.01], ["Rh", 5.68, -11.33, 1.89], ["Rh", 7.58, -9.45, 1.9], ["Rh", 9.48, -7.57, 1.9], ["Rh", 11.35, -5.68, 1.9], ["Rh", 13.24, -3.78, 1.9], ["Rh", 15.13, -1.9, 1.89], ["Rh", 7.57, -11.32, 3.78], ["Rh", 9.47, -9.45, 3.79], ["Rh", 11.37, -7.55, 3.8], ["Rh", 13.24, -5.67, 3.79], ["Rh", 15.12, -3.78, 3.78], ["Rh", 13.25, -7.55, 5.68], ["Rh", 15.13, -5.65, 5.68], ["Rh", 17.01, -3.77, 5.66], ["Rh", 5.69, -13.21, 3.78], ["Rh", 3.78, -3.77, -3.79], ["Rh", 5.69, -1.88, -3.81], ["Rh", 7.57, 0.0, -3.75], ["Rh", 3.8, -5.66, -1.87], ["Rh", 5.71, -3.79, -1.88], ["Rh", 7.58, -1.9, -1.89], ["Rh", 9.48, -0.03, -1.9], ["Rh", 11.34, 1.9, -1.9], ["Rh", 13.21, 3.79, -1.89], ["Rh", 3.79, -7.56, 0.0], ["Rh", 5.7, -5.69, 0.01], ["Rh", 7.6, -3.81, 0.01], ["Rh", 9.46, -1.9, 0.01], ["Rh", 11.34, 0.0, 0.02], ["Rh", 13.22, 1.88, 0.02], ["Rh", 5.68, -7.56, 1.89], ["Rh", 7.6, -5.71, 1.9], ["Rh", 9.47, -3.79, 1.9], ["Rh", 11.36, -1.89, 1.91], ["Rh", 13.24, -0.01, 1.92], ["Rh", 5.68, -9.44, 3.78], ["Rh", 7.57, -7.56, 3.78], ["Rh", 9.47, -5.68, 3.8], ["Rh", 11.35, -3.77, 3.78], ["Rh", 13.24, -1.89, 3.79], ["Rh", 15.13, 0.0, 3.79], ["Rh", 5.67, -11.32, 5.66], ["Rh", 7.55, -9.44, 5.65], ["Rh", 9.47, -7.56, 5.7], ["Rh", 11.37, -5.65, 5.67], ["Rh", 13.25, -3.78, 5.67], ["Rh", 15.12, -1.88, 5.67], ["Rh", 13.23, -5.64, 7.55], ["Rh", 15.13, -3.76, 7.56], ["Rh", 1.87, -3.75, -1.87], ["Rh", 5.49, -0.16, -1.84], ["Rh", 3.76, -3.75, 0.03], ["Rh", 5.73, -1.92, 0.07], ["Rh", 7.55, -0.01, -0.02], ["Rh", 9.35, 1.91, -0.11], ["Rh", 11.35, 3.78, 0.01], ["Rh", 3.78, -5.68, 1.89], ["Rh", 5.74, -3.84, 1.9], ["Rh", 7.59, -1.9, 1.91], ["Rh", 9.47, 0.02, 1.9], ["Rh", 3.79, -7.55, 3.78], ["Rh", 5.69, -5.68, 3.79], ["Rh", 7.59, -3.8, 3.8], ["Rh", 9.46, -1.89, 3.78], ["Rh", 11.36, -0.01, 3.8], ["Rh", 5.68, -7.56, 5.67], ["Rh", 7.57, -5.67, 5.67], ["Rh", 9.47, -3.78, 5.67], ["Rh", 11.35, -1.9, 5.68], ["Rh", 5.65, -9.43, 7.53], ["Rh", 7.57, -7.55, 7.56], ["Rh", 9.47, -5.65, 7.56], ["Rh", 1.84, -1.85, 0.02], ["Rh", 5.69, 1.92, 0.01], ["Rh", 1.86, -3.78, 1.89], ["Rh", 5.69, 0.0, 1.9], ["Rh", 3.77, -3.76, 3.77], ["Rh", 3.8, -5.66, 5.67], ["Rh", 3.77, -7.54, 7.55], ["Rh", 20.76, -11.34, -1.87]]}, "notes_on_the_results": {"doubts": ["A relaxation stopped early, with forces of up to 0.11 eV/Å and pressures of up to 0.2 GPa."]}, "run_times": ["relaxations with the learned potential PET-MAD, and not DFT, 4 runs (208 atoms): 39 to 120 s each on 4 vCPUs (AMD EPYC, Intel Xeon).", "PBEsol relaxation, in VASP, 7 runs (208 atoms): 1,520 to 9,214 s each on 32 vCPUs (AMD EPYC, Intel Xeon).", "r²SCAN single point with optical matrix elements, in VASP, 6 runs (208 atoms): 2,583 to 20,105 s each on 32 vCPUs (AMD EPYC).", "PBEsol single point with optical matrix elements, in VASP, 6 runs (208 atoms): 1,540 to 8,508 s each on 32 vCPUs (AMD EPYC, Intel Xeon).", "LDA single point with optical matrix elements, in VASP, 6 runs (208 atoms): 1,987 to 4,973 s each on 32 vCPUs (AMD EPYC, Intel Xeon)."]}